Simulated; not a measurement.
{"formula": "Sc6NiSn2", "space_group": "P-62m", "property": "magnetic moments under pressure", "method": {"name": "r²SCAN, from cells of slightly less and more volume with the shape and atoms relaxed, at 0 K", "program": "dft", "known_error": "In our tests of r²SCAN on three strongly magnetic metals, the net moment's fall with pressure was within 12% of the measured one in two of them, but three times too small in YFe₂, and in 29 crystals whose d ln m/d ln V was 1 or more, another meta-GGA found no magnetic order in half, and typically differed by a factor of two in the rest."}, "notes": ["The values leave out spin–orbit coupling.", "The remaining notes are on the crystal's structure and ground state.", "r²SCAN can give a metal moments that are too large, or that the real one lacks, and can choose the wrong order."], "values": {"log_moment_slope_with_log_volume": 0.09, "hydrostatic_bulk_modulus_GPa": 76.1}, "structure": {"cell": {"a": 7.977, "c": 3.597}, "sites": [["Sc", "3f", 0.3949, 0, 0], ["Sc", "3g", 0.7622, 0, 0.5], ["Ni", "1a", 0, 0, 0], ["Sn", "2d", "1/3", "2/3", 0.5]], "relaxed_in": "r²SCAN", "starting_structure": "a calculated one from the Alexandria database"}, "ground_state": {"method": "r²SCAN", "program": "dft", "energy_above_hull_meV_per_atom": 15, "magnetic_order": "ferromagnetic"}, "notes_on_the_results": {"notes": ["With 2% less and more volume (steps of 0.02 in ln V), and the shape and atoms relaxed, in the same magnetic order, the pressure changes by +1.58 and −1.46 GPa, which is a bulk modulus of 76.1 GPa. Each 1% of volume changes a by 0.29% and c by 0.43%.", "The integral of the spin density's size, which is 0.49 μB per atom, changes by −0.26% when squeezed and by +0.11% when stretched, so d ln m/d ln V is 0.09. The net moment changes by −0.004 and −0.004 μB per formula unit."]}, "run_times": {"this_property": ["r²SCAN relaxation in a fixed cell, 7 runs (9 atoms, 686 k-points, spin-polarised): from 33 s (1 step) to 70 s (3 steps) on 16 vCPUs, summing to 5.8 min."]}}